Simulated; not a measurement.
{"formula": "Ca2TaMoO6", "space_group": "C2/m", "property": "electric field gradients and quadrupole couplings", "method": {"name": "r²SCAN+U (U = 2.7 eV on Mo)", "program": "dft", "known_error": "In our tests on 74 crystals, none a known magnet or with a U, 83 quadrupole couplings lay typically 10% from the measured ones, but small ones can be far off, and in four salts with nearly degenerate d orbitals Fe's Mössbauer splittings were mostly 1.6 to 3 times too large."}, "notes": ["The gradients are for atoms at rest. Vzz is the tensor's principal value of largest size. A coupling is the size of eQVzz/h, for the isotope's tabulated quadrupole moment Q (Stone, IAEA, INDC(NDS)-0833, 2021). A site's number counts its element's sites in the structure's order.", "Spin–orbit coupling is left out, which can move the gradients at and beside Ta. In our tests it moved some heavy elements' by next to nothing, and Bi's in Bi₂Se₃ by over half.", "The gradients are those of the magnetic state, whose order, uneven filling of the orbitals or slight distortion can give a site a gradient or an asymmetry that the structure's symmetry forbids. Where it makes a site's atoms differ, the largest is given. An NQR line leaves out the hyperfine field of that order, which would split it.", "The remaining notes are on the crystal's structure and ground state.", "The gap in r²SCAN+U may be too narrow, but a U on Mo or W can also open a gap in a crystal that is really a metal.", "r²SCAN+U can choose the wrong magnetic order, or give one to a crystal that really has none."], "values": {"sites": {"Ca": {"Vzz_1e21_V_per_m2": -2.86, "asymmetry": 0.51, "isotope": "43Ca", "quadrupole_coupling_size_MHz": 2.82, "highest_NQR_line_MHz": 0.589}, "Ta": {"Vzz_1e21_V_per_m2": -4.15, "asymmetry": 0.14, "isotope": "181Ta", "quadrupole_coupling_size_MHz": 318, "highest_NQR_line_MHz": 68.1}, "Mo": {"Vzz_1e21_V_per_m2": -1.98, "asymmetry": 0.54, "isotope": "95Mo", "quadrupole_coupling_size_MHz": 1.05, "highest_NQR_line_MHz": 0.301}, "O1": {"Vzz_1e21_V_per_m2": 3.09, "asymmetry": 0.53, "Vzz_axis": "towards a neighbouring Mo", "isotope": "17O", "quadrupole_coupling_size_MHz": 1.91, "highest_NQR_line_MHz": 0.547}, "O2": {"Vzz_1e21_V_per_m2": 2.74, "asymmetry": 0.54, "Vzz_axis": "towards a neighbouring Mo", "isotope": "17O", "quadrupole_coupling_size_MHz": 1.69, "highest_NQR_line_MHz": 0.484}}}, "structure": {"cell": {"a": 9.623, "b": 5.62, "c": 5.602, "beta": 125.07}, "sites": [["Ca", "4i", 0.2506, 0, 0.7721], ["Ta", "2a", 0, 0, 0], ["Mo", "2d", 0, 0.5, 0.5], ["O", "4i", 0.2396, 0, 0.3476], ["O", "8j", 0.0605, 0.2446, 0.8203]], "relaxed_in": "r²SCAN+U (U = 2.7 eV on Mo)", "starting_structure": "a calculated one from the Alexandria database"}, "ground_state": {"method": "r²SCAN+U", "program": "dft", "energy_above_hull_meV_per_atom": 0, "magnetic_order": "antiferromagnetic"}, "notes_on_the_results": {"notes": ["By Löwdin's projections, O1's p orbital along the axis of Vzz holds 1.62 electrons, and the two across it 1.71 each on average; O2's p orbital along the axis of Vzz holds 1.62 electrons, and the two across it 1.70 each on average. These counts move charge from anions to cations, so they compare only between sites with like neighbours, and to about 0.03 electron. In our tests an imbalance of under 0.2 electron followed the gradient poorly."]}, "run_times": {"this_property": ["r²SCAN+U single point with electric field gradients (20 atoms, 192 k-points, spin-polarised): 53 s on 16 vCPUs (AMD EPYC).", "r²SCAN+U single point (20 atoms, 192 k-points, spin-polarised): 63 s on 16 vCPUs (AMD EPYC).", "Together these used 31 vCPU-minutes."]}}